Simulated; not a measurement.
{"formula": "Sc2Ni3CuSi4", "space_group": "P-4m2", "property": "Bader charges", "method": {"name": "r²SCAN, with Bader's analysis of the density", "program": "our DFT code", "known_error": "In our tests on over 100 crystals, our DFT code's and VASP's mean charges of an element differed by 0.01 e in the median, and by about 0.3 e at most, in perchlorates, where our DFT code's match a calculation with all the electrons."}, "notes": ["Sites are numbered by element in the order of the structure's list, and are given only where an element's atoms differ by 0.05 e or more.", "A Bader charge is not an oxidation state: in a salt it's usually smaller, and in an alloy it also counts how the atoms share the space.", "Our own script averages the atoms' charges, and gives any maximum of the density on a bond between two like atoms of a non-metal or metalloid to those atoms.", "Electrons between the atoms, as in an electride, count as an atom's unless the density has a maximum there."], "values": {"mean_charges_e": {"Sc": 1.63, "Ni": -1.04, "Cu": -0.39, "Si": 0.06}, "charges_of_unlike_sites_e": {"Ni1": -0.57, "Ni2": -1.28, "Si1": 0.33, "Si2": 0.32, "Si3": -0.2}, "mean_basin_volumes_Å3": {"Sc": 10.9, "Ni": 15.1, "Cu": 13.4, "Si": 14.4}}, "structure": {"cell": {"a": 3.801, "c": 9.55}, "sites": [["Sc", "2g", 0, 0.5, 0.2513], ["Ni", "1a", 0, 0, 0], ["Ni", "2g", 0, 0.5, 0.6291], ["Cu", "1b", 0.5, 0.5, 0], ["Si", "1c", 0.5, 0.5, 0.5], ["Si", "1d", 0, 0, 0.5], ["Si", "2g", 0, 0.5, 0.8605]], "relaxed_in": "r²SCAN", "starting_structure": "a calculated one from the Alexandria database"}, "ground_state": {"method": "r²SCAN", "program": "our DFT code", "energy_above_hull_meV_per_atom": 0, "magnetic_order": "none"}, "run_times": {"this_property": ["Our DFT code, r²SCAN single point with Bader charges (10 atoms, 648 k-points): 53 s on 4 vCPUs (AMD EPYC)."]}}